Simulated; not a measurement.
{"material": "amorphous SiO₂/largely crystalline HfO₂ with an oxide layer of 75% Sc and 25% Gd", "family": "dipole layers between amorphous silica and largely crystalline hafnia", "design": {"dopant": "Sc", "codopant": "Gd", "share": 25}, "added_cations_1e14_per_cm2": {"Gd": 1.81, "Sc": 5.44}, "method": "Learned potentials made this structure. NEP89 quenched the two films, and PET-MAD relaxed them, and then, with every mass set to 25 u, melted the middle of the stack at 5000 K, held it at 3200 K for 4.5 ps, cooled it to 1400 K in 9 ps and then to 100 K, and relaxed it. r²SCAN in VASP at 420 eV (PAW, Γ point, dipole correction) then relaxed it for up to 12 steps, towards 0.12 eV/Å. Atoms tagged 0 stayed where the potentials put them, and those tagged 2 moved as one body. A threshold shift is the vacuum step of a blank, which is the same stack with a layer of HfO₂, less this stack's. The learned potential is poor for open 4f shells, so it melted Y in place of Gd, and only the DFT relaxation tells the two apart. There Gd is trivalent, with its 4f electrons held in the core, so their levels are left out of the gap. Our DFT code has no PAW file of Eu, Gd or Yb with 4f in the core, so VASP calculated these cells. The undoped ones are our DFT code's.", "check_against_measurements": "This method missed its check: for six elements, differences between mean shifts were 0.32 V off, where 0.25 was allowed and predicting no change gives 0.44. That supports a large change's direction, and not its size. The other quantities are unchecked. Measured with Gd alone, in other stacks: about −0.35 V from a cap of unknown dose, though +0.11 V without the gate's silicon overlayer (Caraveo-Frescas et al., Applied Physics Letters, 2012). Measured with Sc alone, in other stacks: −0.05 V for a whole film of its oxide, with fixed charge taken out (Adachi et al., ECS Transactions 11(4), 157, 2007).", "limits": "There is no silicon channel, gate metal or fixed charge, and the layer was put at the interface by hand. The potentials have no explicit long-range electrostatics. PET-MAD's energies favour large dipoles more than r²SCAN's do, so it probably exaggerates differences between layers. The slab's free faces can set its gap. The melt's height is fixed by an assumed volume for each oxide, which the added thickness mostly repeats.", "note": "This is one small glass. Its step scatters from glass to glass by 0.6 to 1.2 V, depending on the layer, so only the mean of many is a prediction. A state's shares are of its weight inside VASP's PAW spheres, and another division would give other shares.", "zero_of_the_shifts": "The blank only adds HfO₂ to HfO₂, which should shift nothing, yet its vacuum step lies 0.26 ± 0.05 V from that of the stack with no layer, for an unknown cause. So the zero of these shifts is unsure by about that much, and those from the blank were mostly more negative than the measured ones.", "threshold_shift_of_all_cells_V": {"mean": -0.302, "standard_error": 0.073, "cells": 128, "mean_from_the_stack_with_no_layer": -0.037}, "r2SCAN": {"vacuum_step_hafnia_less_silica_eV": -1.327, "slab_gap_eV": 3.618, "highest_filled_state_shares": {"O": 0.94, "Si": 0.0, "Hf": 0.06, "Gd": 0.0, "Sc": 0.0}, "lowest_empty_state_shares": {"O": 0.16, "Si": 0.0, "Hf": 0.65, "Gd": 0.03, "Sc": 0.15}, "threshold_shift_V": 0.301, "largest_force_left_eV_per_angstrom": 0.256, "dopants": {"Gd": {"effective_coordination_number": 5.68, "oxygen_bond_angstrom": 2.283, "share_of_its_oxygens_on_Si": 0.25, "share_of_its_oxygens_on_Hf": 0.83}, "Sc": {"effective_coordination_number": 4.81, "oxygen_bond_angstrom": 2.091, "share_of_its_oxygens_on_Si": 0.44, "share_of_its_oxygens_on_Hf": 0.67}}, "Si_O_Si_bridges": 41, "oxygens_on_one_Si": 14, "O_O_bonds": 0}, "structure_from_the_learned_potentials": {"cell_angstrom": [10.5, 10.5, 29.0], "elements": "O Si O Si O O O O O O Si O Si O O O O Si O Si O O O Si O O Si O O O O Si Si Si O O Si O Si O O O O O O O Si Si Si O Si O Si Si O Si O O O O Si O Si Si O O O O O O Si O O Hf O O O O O O O Hf O O Hf O O Hf Hf Hf Hf O O O O O Hf O O O O O Hf O Hf Hf Hf O Hf O Hf Hf O O O Hf O Hf Hf O O O O Hf O O O O O O Hf O O Hf O O Hf O O Hf Hf O O O O O Gd Sc O O O O O Sc O O Gd Sc Sc O O O Sc Sc", "tags": "10001100010110110101101110011001111100011100111000100111100001000000010011211212221112221112221121211221212112211211211221221222211222112112221111111111111111111111", "positions_angstrom": [[0.974, 3.376, 10.317], [8.499, 0.38, 6.603], [6.005, 5.307, 8.196], [9.253, 5.872, 7.138], [3.272, 4.176, 12.114], [6.75, 3.692, 10.328], [2.183, 1.842, 8.384], [8.112, 10.235, 8.047], [0.698, 2.908, 6.464], [6.531, 8.928, 9.588], [9.8, 2.844, 7.311], [9.924, 5.534, 10.44], [0.97, 1.977, 9.526], [5.594, 0.103, 7.577], [4.44, 9.065, 12.166], [7.454, 1.895, 12.254], [1.512, 9.627, 8.053], [7.494, 8.314, 10.73], [10.091, 1.973, 8.647], [9.01, 6.739, 9.995], [4.314, 4.312, 9.779], [7.318, 10.379, 5.591], [6.429, 0.896, 9.954], [3.511, 5.194, 10.853], [7.26, 9.068, 12.139], [7.854, 5.862, 6.306], [1.434, 7.113, 6.289], [2.835, 8.53, 14.597], [2.956, 8.512, 9.962], [1.994, 0.681, 6.024], [9.397, 4.352, 7.677], [1.61, 8.802, 13.546], [0.525, 0.696, 12.322], [0.761, 4.83, 10.989], [0.156, 8.549, 14.163], [7.454, 6.666, 10.577], [5.011, 2.874, 6.388], [5.503, 6.865, 6.088], [4.252, 7.87, 6.096], [9.167, 8.289, 10.548], [1.723, 10.38, 13.074], [0.907, 0.886, 10.747], [9.069, 6.907, 8.402], [4.816, 9.271, 5.38], [2.031, 7.879, 12.271], [2.038, 5.65, 10.392], [7.01, 3.408, 11.9], [2.5, 8.381, 8.444], [2.096, 2.129, 6.78], [8.59, 2.023, 6.581], [3.421, 8.025, 11.424], [5.71, 4.23, 5.807], [5.738, 3.947, 9.072], [8.561, 5.186, 13.907], [4.736, 5.651, 15.291], [4.143, 2.927, 12.642], [9.551, 4.128, 14.728], [1.685, 7.072, 7.909], [0.053, 6.23, 6.17], [9.991, 10.393, 6.297], [1.025, 9.971, 6.523], [4.211, 6.586, 11.323], [6.66, 10.376, 8.759], [6.28, 5.552, 6.595], [3.852, 8.416, 7.563], [5.303, 1.534, 5.506], [3.381, 3.003, 6.354], [5.571, 2.79, 7.933], [1.128, 8.597, 5.694], [0.262, 2.059, 13.212], [5.718, 0.02, 5.954], [2.946, 6.941, 5.603], [4.992, 2.623, 19.504], [6.414, 6.796, 16.145], [6.436, 9.238, 21.8], [4.643, 5.249, 19.973], [10.043, 4.867, 17.821], [6.434, 3.991, 21.801], [8.105, 5.185, 19.923], [8.187, 3.665, 23.612], [8.186, 8.916, 23.613], [4.684, 5.105, 22.095], [4.486, 7.977, 19.353], [1.489, 0.105, 19.936], [8.397, 9.267, 18.235], [9.935, 9.239, 21.797], [1.193, 1.223, 23.56], [8.185, 10.354, 22.087], [3.306, 1.539, 15.92], [3.014, 1.538, 19.559], [6.291, 4.283, 19.3], [9.938, 1.264, 21.606], [4.687, 1.223, 23.559], [2.932, 3.992, 21.802], [4.652, 0.075, 19.704], [9.826, 10.248, 17.43], [4.686, 10.353, 22.088], [6.489, 4.945, 17.436], [1.183, 3.663, 23.62], [6.559, 10.407, 17.648], [9.579, 10.47, 12.619], [6.435, 6.515, 21.61], [2.935, 7.769, 23.191], [7.399, 2.43, 15.286], [2.934, 2.516, 23.187], [1.444, 4.235, 17.436], [9.936, 2.518, 23.188], [8.233, 10.437, 14.889], [8.667, 8.776, 13.698], [1.181, 8.916, 23.614], [1.185, 5.103, 22.094], [9.84, 6.18, 19.459], [1.62, 2.648, 16.111], [2.938, 1.269, 21.599], [7.961, 10.315, 19.91], [3.196, 6.54, 19.5], [4.681, 3.663, 23.615], [4.211, 9.314, 17.948], [6.464, 0.694, 15.681], [9.938, 3.988, 21.801], [8.178, 1.226, 23.557], [1.205, 5.674, 19.886], [1.191, 6.475, 23.563], [1.184, 10.355, 22.086], [8.098, 4.403, 12.552], [2.94, 6.519, 21.607], [2.934, 9.243, 21.805], [9.935, 6.515, 21.61], [8.187, 6.475, 23.565], [2.003, 3.02, 18.885], [6.443, 1.121, 19.421], [6.433, 1.265, 21.601], [4.686, 8.912, 23.613], [6.436, 7.767, 23.192], [5.011, 2.364, 16.362], [7.462, 2.681, 18.592], [9.936, 7.771, 23.189], [7.713, 7.566, 17.43], [5.758, 0.299, 13.847], [6.433, 2.518, 23.185], [8.187, 5.105, 22.092], [4.685, 6.472, 23.569], [7.321, 5.155, 15.038], [2.848, 0.527, 17.718], [4.827, 7.904, 16.603], [5.657, 3.649, 12.893], [2.933, 6.776, 15.965], [5.804, 0.311, 11.729], [1.54, 5.194, 15.566], [9.982, 8.1, 18.982], [0.688, 4.828, 12.578], [8.843, 6.728, 13.647], [4.317, 1.65, 11.755], [8.787, 1.594, 13.734], [2.942, 5.518, 17.787], [2.396, 8.287, 17.816], [8.325, 3.845, 16.782], [5.525, 3.918, 15.064], [4.875, 9.033, 14.216], [6.724, 8.172, 14.685], [4.466, 10.326, 15.882], [3.597, 2.739, 14.177], [1.047, 3.835, 14.184], [0.942, 9.631, 18.349]]}, "structure_after_r2SCAN": {"cell_angstrom": [10.5, 10.5, 29.0], "elements": "O Si O Si O O O O O O Si O Si O O O O Si O Si O O O Si O O Si O O O O Si Si Si O O Si O Si O O O O O O O Si Si Si O Si O Si Si O Si O O O O Si O Si Si O O O O O O Si O O Hf O O O O O O O Hf O O Hf O O Hf Hf Hf Hf O O O O O Hf O O O O O Hf O Hf Hf Hf O Hf O Hf Hf O O O Hf O Hf Hf O O O O Hf O O O O O O Hf O O Hf O O Hf O O Hf Hf O O O O O Gd Sc O O O O O Sc O O Gd Sc Sc O O O Sc Sc", "tags": "10001100010110110101101110011001111100011100111000100111100001000000010011211212221112221112221121211221212112211211211221221222211222112112221111111111111111111111", "positions_angstrom": [[0.976, 3.363, 10.316], [8.499, 0.38, 6.603], [6.005, 5.307, 8.196], [9.253, 5.872, 7.138], [3.322, 4.21, 12.122], [6.767, 3.712, 10.313], [2.183, 1.842, 8.384], [8.112, 10.235, 8.047], [0.698, 2.908, 6.464], [6.526, 8.944, 9.606], [9.8, 2.844, 7.311], [9.929, 5.521, 10.413], [0.979, 1.974, 9.507], [5.594, 0.103, 7.577], [4.51, 9.051, 12.143], [7.506, 1.877, 12.194], [1.512, 9.627, 8.053], [7.51, 8.321, 10.728], [10.091, 1.973, 8.647], [9.016, 6.734, 9.994], [4.311, 4.297, 9.769], [7.318, 10.379, 5.591], [6.484, 0.935, 9.92], [3.527, 5.202, 10.831], [7.308, 9.092, 12.129], [7.854, 5.862, 6.306], [1.434, 7.113, 6.289], [2.938, 8.665, 14.632], [2.933, 8.507, 9.976], [1.994, 0.681, 6.024], [9.397, 4.352, 7.677], [1.714, 8.835, 13.562], [0.608, 0.67, 12.252], [0.77, 4.828, 10.961], [0.26, 8.591, 14.188], [7.458, 6.674, 10.574], [5.011, 2.874, 6.388], [5.503, 6.865, 6.088], [4.252, 7.87, 6.096], [9.183, 8.286, 10.546], [1.818, 10.37, 12.988], [0.961, 0.849, 10.681], [9.069, 6.907, 8.402], [4.816, 9.271, 5.38], [2.144, 7.826, 12.349], [2.052, 5.644, 10.369], [7.062, 3.395, 11.867], [2.5, 8.381, 8.444], [2.096, 2.129, 6.78], [8.59, 2.023, 6.581], [3.476, 8.024, 11.415], [5.71, 4.23, 5.807], [5.738, 3.947, 9.072], [8.782, 5.194, 13.785], [4.96, 5.685, 15.111], [4.19, 2.925, 12.59], [9.731, 4.108, 14.627], [1.685, 7.072, 7.909], [0.053, 6.23, 6.17], [9.991, 10.393, 6.297], [1.025, 9.971, 6.523], [4.253, 6.585, 11.268], [6.66, 10.376, 8.759], [6.28, 5.552, 6.595], [3.852, 8.416, 7.563], [5.303, 1.534, 5.506], [3.381, 3.003, 6.354], [5.571, 2.79, 7.933], [1.128, 8.597, 5.694], [0.367, 2.042, 13.122], [5.718, 0.02, 5.954], [2.946, 6.941, 5.603], [5.194, 2.598, 19.31], [6.622, 6.812, 16.044], [6.664, 9.258, 21.59], [4.859, 5.245, 19.79], [10.296, 4.925, 17.675], [6.661, 4.011, 21.591], [8.325, 5.186, 19.71], [8.414, 3.685, 23.402], [8.414, 8.937, 23.403], [4.912, 5.126, 21.884], [4.854, 7.894, 19.116], [1.7, 0.1, 19.772], [8.63, 9.27, 18.076], [10.162, 9.26, 21.586], [1.42, 1.243, 23.349], [8.412, 10.374, 21.876], [3.423, 1.488, 15.768], [3.23, 1.517, 19.375], [6.477, 4.271, 19.149], [10.166, 1.285, 21.395], [4.914, 1.243, 23.349], [3.16, 4.012, 21.592], [4.871, 0.051, 19.533], [10.038, 10.256, 17.256], [4.914, 10.373, 21.877], [6.632, 4.91, 17.262], [1.411, 3.683, 23.41], [6.789, 10.412, 17.508], [9.667, 10.447, 12.548], [6.663, 6.536, 21.4], [3.162, 7.789, 22.981], [7.528, 2.478, 15.182], [3.162, 2.536, 22.976], [1.671, 4.229, 17.363], [10.163, 2.539, 22.977], [8.334, 10.481, 14.789], [8.788, 8.786, 13.621], [1.408, 8.936, 23.404], [1.413, 5.124, 21.884], [10.063, 6.202, 19.289], [1.786, 2.605, 16.088], [3.165, 1.289, 21.389], [8.199, 10.333, 19.727], [3.43, 6.578, 19.305], [4.909, 3.683, 23.405], [4.44, 9.281, 17.82], [6.601, 0.728, 15.593], [10.166, 4.008, 21.59], [8.406, 1.246, 23.347], [1.433, 5.679, 19.682], [1.419, 6.496, 23.353], [1.412, 10.376, 21.876], [8.188, 4.352, 12.511], [3.167, 6.539, 21.397], [3.161, 9.264, 21.594], [10.162, 6.535, 21.4], [8.415, 6.495, 23.355], [2.185, 2.994, 18.794], [6.663, 1.111, 19.249], [6.661, 1.286, 21.391], [4.914, 8.933, 23.403], [6.664, 7.787, 22.981], [5.098, 2.363, 16.2], [7.656, 2.672, 18.454], [10.163, 7.791, 22.979], [7.928, 7.564, 17.3], [5.828, 0.328, 13.795], [6.661, 2.538, 22.974], [8.415, 5.125, 21.882], [4.913, 6.493, 23.359], [7.572, 5.228, 14.961], [3.0, 0.456, 17.576], [5.02, 7.929, 16.398], [5.715, 3.62, 12.883], [3.12, 6.729, 15.808], [5.858, 0.32, 11.685], [1.739, 5.119, 15.466], [10.197, 8.112, 18.803], [0.697, 4.84, 12.548], [9.022, 6.739, 13.457], [4.385, 1.688, 11.65], [8.881, 1.638, 13.648], [3.202, 5.478, 17.645], [2.654, 8.2, 17.825], [8.585, 3.878, 16.696], [5.805, 3.948, 15.045], [5.033, 9.017, 14.198], [6.944, 8.192, 14.61], [4.685, 10.328, 15.863], [3.516, 2.639, 14.049], [1.262, 3.768, 14.075], [1.18, 9.646, 18.167]]}, "run_times": ["melt and quench of 2 cells with the learned potential PET-MAD, 64 runs (164 atoms): 2,049 to 6,253 s each on 4 vCPUs (AMD EPYC, Intel Xeon).", "r²SCAN relaxation in VASP, 128 runs (164 atoms): 1,185 to 4,456 s each on 16 vCPUs (AMD EPYC, Intel Xeon).", "HSE06 single point in VASP, 4 runs (164 atoms): 1,251 to 1,996 s each on 16 vCPUs (AMD EPYC, Intel Xeon)."]}